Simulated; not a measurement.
{"formula": "MgFe2O4", "space_group": "Fd-3m", "property": "shifts of the vibrations at Γ with pressure", "method": {"name": "harmonic modes at Γ, from force constants by displacements in r²SCAN+U, in cells with 2% less and more volume, with the shape and atoms relaxed, in the same magnetic order", "program": "The DFT code, with our own scripts for the modes and their slopes", "known_error": "We haven't tested a magnet's slopes against measurement, but in 14 insulators without moments, half of 62 measured slopes, all under 10 cm⁻¹ per GPa, were met within 0.4."}, "notes": ["A Grüneisen parameter is −d ln ν/d ln V, and a slope is that times the frequency over the bulk modulus, both at zero pressure and 0 K.", "In our tests, two codes' Grüneisen parameters differed by up to 0.15 for lines above 170 cm⁻¹, and mostly by up to 0.4 for those from 90 to 150, and none under 90 was compared. For a line near 90 cm⁻¹ that pressure softens fast, they were −5.9 and −4.4.", "Polar modes are taken at their transverse frequencies.", "The magnetic order lowers the symmetry, and so splits some lines. Their means are given.", "The remaining notes are on the crystal's structure and ground state.", "A real form can lie above another if it is made at high pressure or temperature. DFT can also misrank two forms, as r²SCAN puts rutile above anatase, and hcp Co above bcc.", "In our tests on oxides, the gap in r²SCAN with a U missed measured ones by 0.5 eV on average, and was about as often too wide as too narrow.", "r²SCAN+U can choose the wrong magnetic order, or give one to a crystal that really has none."], "values": {"highest_mode_slope_cm-1_per_GPa": 4.8, "highest_mode_gruneisen_parameter": 1.27, "least_gruneisen_parameter_of_modes_from_50_cm-1": 0.0, "modes": [{"frequency_cm-1": 132, "symmetry": "T2u", "allowed_in": "neither Raman nor infrared", "gruneisen_parameter": 0.0, "slope_cm-1_per_GPa": 0.0, "kinetic_energy_and_motion": "Fe 93%"}, {"frequency_cm-1": 218, "symmetry": "Eu", "allowed_in": "neither Raman nor infrared", "gruneisen_parameter": 1.43, "slope_cm-1_per_GPa": 1.8, "kinetic_energy_and_motion": "Fe 100%"}, {"frequency_cm-1": 218, "symmetry": "T1u", "allowed_in": "infrared", "gruneisen_parameter": 0.51, "slope_cm-1_per_GPa": 0.6, "kinetic_energy_and_motion": "Fe 59%, Mg 28%"}, {"frequency_cm-1": 287, "symmetry": "T2g", "allowed_in": "Raman", "gruneisen_parameter": 0.88, "slope_cm-1_per_GPa": 1.4, "kinetic_energy_and_motion": "Mg 71%, O 29%"}, {"frequency_cm-1": 320, "symmetry": "T1g", "allowed_in": "neither Raman nor infrared", "gruneisen_parameter": 1.52, "slope_cm-1_per_GPa": 2.8, "kinetic_energy_and_motion": "O 100%; stretches Fe–O"}, {"frequency_cm-1": 336, "symmetry": "T1u", "allowed_in": "infrared", "gruneisen_parameter": 1.71, "slope_cm-1_per_GPa": 3.3, "kinetic_energy_and_motion": "O 74%, Fe 21%; stretches Fe–O"}, {"frequency_cm-1": 350, "symmetry": "Eg", "allowed_in": "Raman", "gruneisen_parameter": 1.25, "slope_cm-1_per_GPa": 2.5, "kinetic_energy_and_motion": "O 100%; stretches Fe–O"}, {"frequency_cm-1": 362, "symmetry": "T2u", "allowed_in": "neither Raman nor infrared", "gruneisen_parameter": 1.74, "slope_cm-1_per_GPa": 3.6, "kinetic_energy_and_motion": "O 93%; stretches Fe–O"}, {"frequency_cm-1": 395, "symmetry": "T1u", "allowed_in": "infrared", "gruneisen_parameter": 1.24, "slope_cm-1_per_GPa": 2.8, "kinetic_energy_and_motion": "Fe 55%, Mg 44%"}, {"frequency_cm-1": 420, "symmetry": "A2u", "allowed_in": "neither Raman nor infrared", "gruneisen_parameter": 0.82, "slope_cm-1_per_GPa": 2.0, "kinetic_energy_and_motion": "Fe 97%"}, {"frequency_cm-1": 485, "symmetry": "Eu", "allowed_in": "neither Raman nor infrared", "gruneisen_parameter": 1.09, "slope_cm-1_per_GPa": 3.0, "kinetic_energy_and_motion": "O 100%; stretches Fe–O"}, {"frequency_cm-1": 500, "symmetry": "T2g", "allowed_in": "Raman", "gruneisen_parameter": 1.73, "slope_cm-1_per_GPa": 5.0, "kinetic_energy_and_motion": "O 75%, Mg 25%; stretches Mg–O and Fe–O"}, {"frequency_cm-1": 552, "symmetry": "T1u", "allowed_in": "infrared", "gruneisen_parameter": 2.06, "slope_cm-1_per_GPa": 6.5, "kinetic_energy_and_motion": "O 81%; stretches Fe–O and Mg–O"}, {"frequency_cm-1": 583, "symmetry": "T2g", "allowed_in": "Raman", "gruneisen_parameter": 1.44, "slope_cm-1_per_GPa": 4.8, "kinetic_energy_and_motion": "O 95%"}, {"frequency_cm-1": 618, "symmetry": "A2u", "allowed_in": "neither Raman nor infrared", "gruneisen_parameter": 1.47, "slope_cm-1_per_GPa": 5.2, "kinetic_energy_and_motion": "O 97%; stretches Fe–O and Mg–O"}, {"frequency_cm-1": 660, "symmetry": "A1g", "allowed_in": "Raman", "gruneisen_parameter": 1.27, "slope_cm-1_per_GPa": 4.8, "kinetic_energy_and_motion": "O 100%"}], "bulk_modulus_GPa": 174}, "measured": ["Measured: bulk modulus 170.5 GPa (spinel, 300 K, powder XRD equation of state)."], "structure": {"origin_choice": 2, "cell": {"a": 8.468}, "sites": [["Mg", "8a", 0.125, 0.125, 0.125], ["Fe", "16d", 0.5, 0.5, 0.5], ["O", "32e", 0.26, 0.26, 0.26]], "relaxed_in": "r²SCAN+U (U = 2.5 eV on Fe)", "starting_structure": "a calculated one from the Materials Project"}, "ground_state": {"method": "r²SCAN+U", "program": "dft", "energy_above_hull_meV_per_atom": 44, "magnetic_order": "antiferromagnetic"}, "notes_on_the_results": {"notes": ["A separate calculation of its harmonic spectrum, by frozen waves, found no imaginary mode at its own wavevectors.", "The remaining notes are on the crystal's structure and ground state.", "The crystal lies 44 meV per atom above another structure of this formula, one from the Materials Project in space group P4_122."]}, "run_times": {"this_property": ["r²SCAN+U relaxation in a fixed cell, 5 runs (28 atoms, 150 k-points, spin-polarised): from 19 s (2 steps) to 44 s (4 steps) on 16 vCPUs (AMD EPYC), summing to 2.5 min.", "r²SCAN+U finite-difference Γ-point phonons with their ground state, 3 runs (28 atoms, 64 k-points, spin-polarised): 7.7 to 13 min each on 16 vCPUs (Intel Xeon), summing to 33 min.", "Together these used 9.4 vCPU-hours."]}}